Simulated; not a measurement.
{"formula": "Cs2LiSbCl6", "space_group": "Fm-3m", "property": "orbital make-up of the electronic states", "method": {"name": "r²SCAN+rVV10, with Löwdin's projections of the states", "program": "our DFT code", "known_error": "In our tests on 61 crystals, our DFT code and VASP agreed within 0.05 eV on a centre and 1 point on a share nine times in ten, but another choice of orbitals often changes a share by 10 to 60% of itself, and typically moves a centre by 0.1 eV, or by 0.3 for an early metal's d and 0.7 for a metal's p."}, "notes": ["Our DFT code projects the states on free atoms' orbitals, made orthogonal by Löwdin's method, and our own script averages over energy, so counts and shares are approximate.", "A shell's centre is the mean energy of the middle 80% of its filled states, over all its element's atoms, and its marks are the means around their 10% and 90% points. Its count includes its share of the bonds, so a formally empty shell has one too.", "Energies are from the valence-band top, and states are counted down to −17 eV. A shell may have gaps between its marks, so its centre is a mean and needn't be a level. Weight in a distant band can pull a mark far out, and the centre too.", "The shares of the highest filled and the lowest empty state are means over any states that are degenerate with them. Those within 0.3 eV can differ, since a flatter band nearby can outweigh that state.", "The rest of the states lies in shells that aren't named, such as most elements' outer s, or in no orbital, as between the atoms. Most metals' empty p shells aren't projected on, so their neighbours' counts and shares take in part of that weight.", "The empty d shell of Cs isn't projected on, so the other atoms' shares take in part of that weight.", "These states are calculated without spin–orbit coupling, which would split Cs 5p and Sb 5p.", "The remaining notes are on the crystal's structure and ground state.", "The gap of a halide in r²SCAN+rVV10 is typically 25 to 35% too narrow, by our tests.", "With spin–orbit coupling a gap in r²SCAN+rVV10 is usually too narrow, so it needn't be nearer the real one than the gap without."], "values": {"filled_shells": {"Cs 5p": {"electrons_per_atom": 6.0, "centre_eV": -6.94, "lower_mark_eV": -7.0, "upper_mark_eV": -6.7}, "Sb 5s": {"electrons_per_atom": 2.0, "centre_eV": -7.08, "lower_mark_eV": -12.1, "upper_mark_eV": -0.2}, "Sb 5p": {"electrons_per_atom": 1.9, "centre_eV": null, "lower_mark_eV": null, "upper_mark_eV": -3.7}, "Cl 3p": {"electrons_per_atom": 5.6, "centre_eV": -2.3, "lower_mark_eV": -4.1, "upper_mark_eV": -1.4}}, "shares_within_0.3_eV_of_the_valence_band_top_percent": {"Cl 3p": 74, "Sb 5s": 24, "the rest": 2}, "shares_within_0.3_eV_of_the_conduction_band_bottom_percent": {"Sb 5p": 62, "Cl 3p": 19, "the rest": 19}, "shares_of_the_highest_filled_state_percent": {"Cl 3p": 74, "Sb 5s": 24, "the rest": 2}, "shares_of_the_lowest_empty_state_percent": {"Sb 5p": 61, "Cl 3p": 14, "the rest": 24}}, "structure": {"cell": {"a": 10.413}, "sites": [["Cs", "8c", 0.25, 0.25, 0.25], ["Li", "4a", 0, 0, 0], ["Sb", "4b", 0.5, 0.5, 0.5], ["Cl", "24e", 0.246, 0, 0]], "relaxed_in": "r²SCAN+rVV10", "starting_structure": "a calculated one from the Materials Project"}, "ground_state": {"method": "r²SCAN+rVV10", "program": "our DFT code", "energy_above_hull_meV_per_atom": 0, "magnetic_order": "none"}, "notes_on_the_results": {"notes": ["Part of Sb 5p lies far down, among the s bands, which pull its lower mark down to −14.7 eV, and can pull its centre too, which comes out at −5.60 eV, so neither is given as a value.", "The highest energy at which Cs 5p holds most of the states is −6.81 eV, and the next band begins 2.05 eV above that."]}, "run_times": {"this_property": ["Our DFT code, r²SCAN+rVV10 single point with density of states (10 atoms, 4×4×4 k-mesh, 9×9×9 k-mesh for the density of states): 10 s on 16 vCPUs (AMD EPYC)."]}}